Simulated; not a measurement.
{"formula": "WTe2", "space_group": "R3m", "property": "Pockels effect", "method": {"name": "r²SCAN perturbation theory for χ⁽²⁾, the Raman tensors and the Born charges, and r²SCAN+rVV10 finite displacements for the vibrations at Γ, in a clamped cell at 0 K and at low optical frequency", "program": "The DFT code, with our own scripts for combining those by Veithen, Gonze and Ghosez's formula", "known_error": "In our tests on three crystals whose gaps in r²SCAN are under 1.5 eV, CdSe's r was 0.9 times the measured one, GaAs's 1.4 times, and CuCl's had the wrong sign."}, "notes": ["r is in Voigt's notation, with x along a and z along c. Symmetry gives the entries that aren't listed, and all change sign in the inverted crystal.", "Each largest value is over all polarisations of the light and directions of the field. The field's sense, which isn't given, is the one that makes r positive, and its parts' signs follow that.", "A field E changes the refractive index n by −n³rE/2.", "The values leave out spin–orbit coupling.", "The remaining notes are on the crystal's structure and ground state.", "Without spin–orbit coupling, a narrow gap in r²SCAN+rVV10 of a compound of Sb, Te, Hg or Tl can be too wide as well as too narrow.", "With spin–orbit coupling a gap in r²SCAN+rVV10 is usually too narrow, so it needn't be nearer the real one than the gap without."], "caution": "The crystal's structure or ground state is in some doubt; see the notes after the results.", "values": {"largest_r_pm_per_V": 2.01, "largest_n3r_pm_per_V": 44.4, "largest_n3r_over_the_permittivity_along_the_field_pm_per_V": 5.55, "of_the_largest_r": {"light_polarised": "along c", "field": "along c", "electrons_part_pm_per_V": 1.92, "ions_part_pm_per_V": 0.09, "clamped_permittivity_along_the_field": 8.0, "vibrations_that_give_most": [{"frequency_cm-1": 184, "part_pm_per_V": 0.05, "kinetic_energy": "100% on Te"}, {"frequency_cm-1": 244, "part_pm_per_V": 0.04, "kinetic_energy": "58% on W and 42% on Te"}]}, "r_pm_per_V": {"r33": 2.01, "r22": 0.45, "r51": 0.18, "r13": 0.08}, "electrons_parts_pm_per_V": {"r33": 1.92, "r22": 0.36, "r51": 0.16, "r13": 0.07}, "ions_parts_pm_per_V": {"r33": 0.09, "r22": 0.08, "r51": 0.02, "r13": 0.01}, "refractive_indices_for_light_polarised": {"across c": 4.192, "along c": 2.805}}, "structure": {"cell": {"a": 3.543, "c": 21.452}, "sites": [["W", "3a", 0, 0, 0], ["Te", "3a", 0, 0, 0.2496], ["Te", "3a", 0, 0, 0.4172]], "relaxed_in": "r²SCAN+rVV10", "starting_structure": "a calculated one from the Open Quantum Materials Database"}, "ground_state": {"method": "r²SCAN+rVV10", "program": "dft", "energy_above_hull_meV_per_atom": 35, "magnetic_order": "none"}, "notes_on_the_results": {"notes": ["The electrons' response keeps r²SCAN's own gap, which is about 1.3 eV on its k-mesh, though a mesh can miss the band edges. The cell is clamped, as above its acoustic resonances, so the part that a piezoelectric strain adds is left out.", "The product n³r is largest for about the same light and field as r.", "The ratio of n³r to the clamped permittivity along the field is largest for about the same light and field as r.", "The remaining notes are on the crystal's structure and ground state.", "The crystal lies 35 meV per atom above another structure of this formula, one from the Materials Project in space group Pmn2_1."]}, "run_times": {"this_property": ["r²SCAN DFPT Raman tensors and χ⁽²⁾ with their ground state (3 atoms, 7×7×7 k-mesh, 12×12×12 k-mesh for the density and further k-points of its own for the field's response): 53 s on 16 vCPUs (AMD EPYC).", "r²SCAN+rVV10 finite-difference Γ-point phonons with their ground state (3 atoms, 338 k-points): 12 s on 16 vCPUs (AMD EPYC).", "r²SCAN DFPT permittivity and Born charges with their ground state (3 atoms, 338 k-points, further k-points of its own for the field's response): 38 s on 4 vCPUs (AMD EPYC).", "Together these used 20 vCPU-minutes."]}}